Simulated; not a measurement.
{"series": "addition to dangling bonds, as the crystal changes (reaction: C₂H₂(g) → C₂H₂*; face: (110); cover of the other sites: H; site: two top atoms that face each other across a trough)", "what_changes": "the crystal", "about": "These values are gathered from the members' own records, and the series may have further members that aren't given here. A pair of members is compared in the methods that have both. The methods disagree on it if two put it in opposite orders, each by more than any stated margin, and it's otherwise too close to tell if one is within that margin. Signs are counted likewise. A percentage is null where the mean size is within the margin. Agreement between methods doesn't show that they're right.", "quantities": [{"quantity": "the barrier from the lowest earlier minimum on the surface to the saddle, in eV", "methods_and_checks": ["Plane-wave PAW DFT on slabs in the DFT code, with no zero-point terms. A learned potential proposed the structures, r²SCAN+rVV10 converged them, and any other method is a single point on those. This sort of step missed our check against measurements. Against the measured activation energy of acetylene's sticking on Si(001), with zero-point terms added and the lowest of our mechanisms, r²SCAN+rVV10 was 0.50 eV too low (311% of its size). On the same structures the error was 0.48 eV (302%) in HSE06-D3(BJ), 0.41 eV (255%) in rev-vdW-DF2, 0.01 eV (6%) in RPBE. An apparent activation energy of sticking is only a rough measure of the saddle's energy from the gas. RPBE has no dispersion term, so can put a state that dispersion binds, as it does a large adsorbed molecule, far too high. The methods' agreement is therefore also counted without it."], "members": [{"member": "Ge, at two top atoms that face each other across a trough (bare Ge and bare Ge)", "note": "Its value was withheld."}, {"member": "Si, at two top atoms that face each other across a trough (bare Si and bare Si)", "r²SCAN+rVV10": 0.06, "HSE06-D3(BJ)": 0.08, "rev-vdW-DF2": 0.05, "RPBE": 0.13}, {"member": "diamond, at two top atoms that face each other across a trough (bare C and bare C)", "r²SCAN+rVV10": 0.44, "HSE06-D3(BJ)": 0.51, "rev-vdW-DF2": 0.47, "RPBE": 0.79, "ωB97M-V": 0.59}], "agreement": {"margin": 0.03, "all methods but RPBE": {"on_each_member's_sign": {"agree": 2, "disagree": 0}, "on_each_pair's_order": {"agree": 1, "disagree": 0}}, "all methods": {"on_each_member's_sign": {"agree": 2, "disagree": 0}, "on_each_pair's_order": {"agree": 1, "disagree": 0}}, "HSE06-D3(BJ) against r²SCAN+rVV10": {"on_each_member's_sign": {"agree": 2, "disagree": 0}, "on_each_pair's_order": {"agree": 1, "disagree": 0}, "mean_difference": 0.045, "mean_absolute_difference_as_percent_of_the_mean_size": 18.0, "mean_absolute_difference_in_changes_between_members_as_percent_of_their_mean_size": 13.2}, "rev-vdW-DF2 against r²SCAN+rVV10": {"on_each_member's_sign": {"agree": 2, "disagree": 0}, "on_each_pair's_order": {"agree": 1, "disagree": 0}, "mean_difference": 0.01, "mean_absolute_difference_as_percent_of_the_mean_size": 8.0, "mean_absolute_difference_in_changes_between_members_as_percent_of_their_mean_size": 10.5}, "RPBE against r²SCAN+rVV10": {"on_each_member's_sign": {"agree": 2, "disagree": 0}, "on_each_pair's_order": {"agree": 1, "disagree": 0}, "mean_difference": 0.21, "mean_absolute_difference_as_percent_of_the_mean_size": 84.0, "mean_absolute_difference_in_changes_between_members_as_percent_of_their_mean_size": 73.7}}}, {"quantity": "the largest rise on the whole way from the reactants to the products, any desorption included, in eV", "methods_and_checks": ["Plane-wave PAW DFT on slabs in the DFT code, with no zero-point terms. A learned potential proposed the structures, r²SCAN+rVV10 converged them, and any other method is a single point on those. This sort of step missed our check against measurements. Against the measured activation energy of acetylene's sticking on Si(001), with zero-point terms added and the lowest of our mechanisms, r²SCAN+rVV10 was 0.50 eV too low (311% of its size). On the same structures the error was 0.48 eV (302%) in HSE06-D3(BJ), 0.41 eV (255%) in rev-vdW-DF2, 0.01 eV (6%) in RPBE. An apparent activation energy of sticking is only a rough measure of the saddle's energy from the gas. RPBE has no dispersion term, so can put a state that dispersion binds, as it does a large adsorbed molecule, far too high. The methods' agreement is therefore also counted without it."], "members": [{"member": "Ge, at two top atoms that face each other across a trough (bare Ge and bare Ge)", "note": "Its value was withheld."}, {"member": "Si, at two top atoms that face each other across a trough (bare Si and bare Si)", "r²SCAN+rVV10": 0.06, "HSE06-D3(BJ)": 0.08, "rev-vdW-DF2": 0.05, "RPBE": 0.21}, {"member": "diamond, at two top atoms that face each other across a trough (bare C and bare C)", "r²SCAN+rVV10": 0.44, "HSE06-D3(BJ)": 0.51, "rev-vdW-DF2": 0.47, "RPBE": 0.83, "ωB97M-V": 0.59}], "agreement": {"margin": 0.03, "all methods but RPBE": {"on_each_member's_sign": {"agree": 2, "disagree": 0}, "on_each_pair's_order": {"agree": 1, "disagree": 0}}, "all methods": {"on_each_member's_sign": {"agree": 2, "disagree": 0}, "on_each_pair's_order": {"agree": 1, "disagree": 0}}, "HSE06-D3(BJ) against r²SCAN+rVV10": {"on_each_member's_sign": {"agree": 2, "disagree": 0}, "on_each_pair's_order": {"agree": 1, "disagree": 0}, "mean_difference": 0.045, "mean_absolute_difference_as_percent_of_the_mean_size": 18.0, "mean_absolute_difference_in_changes_between_members_as_percent_of_their_mean_size": 13.2}, "rev-vdW-DF2 against r²SCAN+rVV10": {"on_each_member's_sign": {"agree": 2, "disagree": 0}, "on_each_pair's_order": {"agree": 1, "disagree": 0}, "mean_difference": 0.01, "mean_absolute_difference_as_percent_of_the_mean_size": 8.0, "mean_absolute_difference_in_changes_between_members_as_percent_of_their_mean_size": 10.5}, "RPBE against r²SCAN+rVV10": {"on_each_member's_sign": {"agree": 2, "disagree": 0}, "on_each_pair's_order": {"agree": 1, "disagree": 0}, "mean_difference": 0.27, "mean_absolute_difference_as_percent_of_the_mean_size": 108.0, "mean_absolute_difference_in_changes_between_members_as_percent_of_their_mean_size": 63.2}}}, {"quantity": "the saddle's energy from the gas, in eV", "methods_and_checks": ["Plane-wave PAW DFT on slabs in the DFT code, with no zero-point terms. A learned potential proposed the structures, r²SCAN+rVV10 converged them, and any other method is a single point on those. This sort of step missed our check against measurements. Against the measured activation energy of acetylene's sticking on Si(001), with zero-point terms added and the lowest of our mechanisms, r²SCAN+rVV10 was 0.50 eV too low (311% of its size). On the same structures the error was 0.48 eV (302%) in HSE06-D3(BJ), 0.41 eV (255%) in rev-vdW-DF2, 0.01 eV (6%) in RPBE. An apparent activation energy of sticking is only a rough measure of the saddle's energy from the gas. RPBE has no dispersion term, so can put a state that dispersion binds, as it does a large adsorbed molecule, far too high. The methods' agreement is therefore also counted without it."], "members": [{"member": "Ge, at two top atoms that face each other across a trough (bare Ge and bare Ge)", "note": "Its value was withheld."}, {"member": "Si, at two top atoms that face each other across a trough (bare Si and bare Si)", "r²SCAN+rVV10": -0.09, "HSE06-D3(BJ)": -0.13, "rev-vdW-DF2": -0.11, "RPBE": 0.21}, {"member": "diamond, at two top atoms that face each other across a trough (bare C and bare C)", "r²SCAN+rVV10": 0.18, "HSE06-D3(BJ)": 0.24, "rev-vdW-DF2": 0.23, "RPBE": 0.83, "ωB97M-V": 0.31}], "agreement": {"margin": 0.03, "all methods but RPBE": {"on_each_member's_sign": {"agree": 2, "disagree": 0}, "on_each_pair's_order": {"agree": 1, "disagree": 0}}, "all methods": {"on_each_member's_sign": {"agree": 1, "disagree": 1}, "on_each_pair's_order": {"agree": 1, "disagree": 0}}, "HSE06-D3(BJ) against r²SCAN+rVV10": {"on_each_member's_sign": {"agree": 2, "disagree": 0}, "on_each_pair's_order": {"agree": 1, "disagree": 0}, "mean_difference": 0.01, "mean_absolute_difference_as_percent_of_the_mean_size": 37.0, "mean_absolute_difference_in_changes_between_members_as_percent_of_their_mean_size": 37.0}, "rev-vdW-DF2 against r²SCAN+rVV10": {"on_each_member's_sign": {"agree": 2, "disagree": 0}, "on_each_pair's_order": {"agree": 1, "disagree": 0}, "mean_difference": 0.015, "mean_absolute_difference_as_percent_of_the_mean_size": 25.9, "mean_absolute_difference_in_changes_between_members_as_percent_of_their_mean_size": 25.9}, "RPBE against r²SCAN+rVV10": {"on_each_member's_sign": {"agree": 1, "disagree": 1}, "on_each_pair's_order": {"agree": 1, "disagree": 0}, "mean_difference": 0.475, "mean_absolute_difference_as_percent_of_the_mean_size": 351.9, "mean_absolute_difference_in_changes_between_members_as_percent_of_their_mean_size": 129.6}}}, {"quantity": "the adsorption energy, in eV", "methods_and_checks": ["Plane-wave PAW DFT on slabs in the DFT code, with no zero-point terms. A learned potential proposed the structures, r²SCAN+rVV10 converged them, and any other method is a single point on those. This sort of step missed our check against measurements. Against the measured activation energy of acetylene's sticking on Si(001), with zero-point terms added and the lowest of our mechanisms, r²SCAN+rVV10 was 0.50 eV too low (311% of its size). On the same structures the error was 0.48 eV (302%) in HSE06-D3(BJ), 0.41 eV (255%) in rev-vdW-DF2, 0.01 eV (6%) in RPBE. An apparent activation energy of sticking is only a rough measure of the saddle's energy from the gas. RPBE has no dispersion term, so can put a state that dispersion binds, as it does a large adsorbed molecule, far too high. The methods' agreement is therefore also counted without it."], "members": [{"member": "Ge, at two top atoms that face each other across a trough (bare Ge and bare Ge)", "note": "Its value was withheld."}, {"member": "Si, at two top atoms that face each other across a trough (bare Si and bare Si)", "r²SCAN+rVV10": -0.15, "HSE06-D3(BJ)": -0.21, "rev-vdW-DF2": -0.15, "RPBE": 0.08}, {"member": "diamond, at two top atoms that face each other across a trough (bare C and bare C)", "r²SCAN+rVV10": -0.26, "HSE06-D3(BJ)": -0.28, "rev-vdW-DF2": -0.25, "RPBE": 0.04, "ωB97M-V": -0.28}], "agreement": {"margin": 0.03, "all methods but RPBE": {"on_each_member's_sign": {"agree": 2, "disagree": 0}, "on_each_pair's_order": {"agree": 1, "disagree": 0}}, "all methods": {"on_each_member's_sign": {"agree": 0, "disagree": 2}, "on_each_pair's_order": {"agree": 1, "disagree": 0}}, "HSE06-D3(BJ) against r²SCAN+rVV10": {"on_each_member's_sign": {"agree": 2, "disagree": 0}, "on_each_pair's_order": {"agree": 1, "disagree": 0}, "mean_difference": -0.04, "mean_absolute_difference_as_percent_of_the_mean_size": 19.5, "mean_absolute_difference_in_changes_between_members_as_percent_of_their_mean_size": 36.4}, "rev-vdW-DF2 against r²SCAN+rVV10": {"on_each_member's_sign": {"agree": 2, "disagree": 0}, "on_each_pair's_order": {"agree": 1, "disagree": 0}, "mean_difference": 0.005, "mean_absolute_difference_as_percent_of_the_mean_size": 2.4, "mean_absolute_difference_in_changes_between_members_as_percent_of_their_mean_size": 9.1}, "RPBE against r²SCAN+rVV10": {"on_each_member's_sign": {"agree": 0, "disagree": 2}, "on_each_pair's_order": {"agree": 1, "disagree": 0}, "mean_difference": 0.265, "mean_absolute_difference_as_percent_of_the_mean_size": 129.3, "mean_absolute_difference_in_changes_between_members_as_percent_of_their_mean_size": 63.6}}}, {"quantity": "the reaction energy, in eV"}]}